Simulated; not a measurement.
{"formula": "ZnInGaO4", "space_group": "R3m", "property": "a dopant's or impurity's charge states, levels and formation energy", "of": {"defect": "Na on Zn's site"}, "series": ["Guests on Zn's site in ZnInGaO4 (R3m)", "Na on Zn's site in different crystals"], "results": {"r²SCAN": {"method": {"name": "r²SCAN supercell at one k-point, searched from several starting structures in PBEsol, corrected for its size, and set against HSE06's band edges, with the energies of the states that are stable or nearly so from a larger supercell of 175 atoms", "program": "VASP 6.6.1 for the supercells and the alignment of the band edges, and our DFT code for the host's permittivities, gap in HSE06 and competing phases, with our own scripts for the search, the relaxations and the size correction", "known_error": "As it's run here, 23 levels of single acceptors were 0.20 eV from measured ones on average, or 48% of their mean depth, and mostly too deep. It gave no value for 1 more, which may be the harder ones. The tests of the method as it's run here weren't blind: the calculation, and our rules for which values count, were refined after results on those cases had been seen, though nothing was fitted to them. With earlier builds and no larger supercell, a blind test missed our pass mark on 15 acceptors, whose depths were 0.20 eV from measured ones on average (75% of the mean depth), and mostly too large. Localised holes have come out as much as 0.8 eV too deep, which for Zn in Ga₂O₃ was 108% of the measured depth. Formation energies were checked only for 8 interstitial 3d metals in Si, and were 0.43 eV (16%) from measured ones on average, and mostly too low.", "formation_energies": "They are VASP's, all raised by 0.07 eV, which is our DFT code's difference from it on single points at a charge of −1, each with its own elements. That is because VASP's PAW files here are lighter."}, "values": {"host_band_gap_in_HSE06_eV": 3.03, "stable_charges": [0, -1], "further_charges_may_be_stable": true, "transition_levels": [{"charges": "0/-1", "rests_on": "the carrier's orbital in the distorted cell without it, which avoids self-interaction", "above_valence_band_eV": 0.88, "below_conduction_band_eV": 2.15, "kind": "hole localised at the defect"}], "formation_energy_with_fermi_level_at_valence_band_top_eV": {"+1": 2.6, "0": 2.39, "-1": 3.27}, "formation_energy_with_fermi_level_in_mid_gap_eV": 1.75, "growth_for_these_energies": {"favours_the_defect": "most", "chemical_potentials_from_elements_at_0_K_eV": {"Na": -2.34, "Zn": -2.18}, "in_equilibrium_with": ["the phases into which the crystal would decompose, in its place", "O₂ gas at 1000 K and 1 bar", "solid ZnO from the Materials Project", "solid In₂O₃ from the Materials Project", "solid NaInO₂ from the Materials Project"]}, "unpaired_electrons": {"0": 1, "-1": 0}, "capture_of_a_carrier": {"charge_before": 0, "captures": "electron", "zero_phonon_line_eV": 2.15, "relaxation_energy_eV": 0.73, "mean_phonon_energy_meV": 55, "huang_rhys_factor": 13.4, "classical_barrier_to_nonradiative_capture_eV": 0.68, "emission_peak_if_radiative_eV": 1.41, "emission_width_at_300_K_eV": 0.53}}, "bader_charges": {"method": "Bader's partition of r²SCAN's density in our DFT code, on VASP's structures and spins, in units of e. They are usually much smaller than formal charges.", "by_the_cell's_charge": {"−1": {"guest": 0.86, "atom_that_it_replaces": 1.32, "nearest_neighbours": [{"element": "O", "count": 5, "mean_charge": -1.34, "in_the_perfect_crystal": -1.31}]}}}, "second_code": {"method": "Our DFT code repeated the stable states in r²SCAN as single points on VASP's structures and spins, with its own PAW files and its own energies of the elements. It then searched each for a lower electronic state, with the spin free and the atoms held. The structures, the band edges, any change in a larger supercell and any hydrogen-like estimate are taken from the first calculation, so those aren't checked. For a localised carrier only the closed shell at its structure was repeated, since its energy is taken from that.", "levels_above_valence_band": {"(0/−1)": {"VASP_eV": 0.88, "dft_eV": 0.87, "difference_as_percent_of_the_gap": -0.3}}, "formation_energy_from_the_elements_in_mid_gap": {"VASP_eV": 1.53, "dft_eV": 1.59, "difference_as_percent": 4.3}, "search_by_charge": {"−1": "It found no state more than 0.05 eV lower."}}}, "HSE06": {"method": {"name": "HSE06 supercell at one k-point, with the atoms relaxed from where r²SCAN left them after a search in PBEsol, and corrected for its size, with r²SCAN's changes of energy in a larger supercell of 175 atoms", "program": "Our DFT code, after the semilocal runs in VASP 6.6.1, with our own scripts for the search, the relaxations and the size correction", "known_error": "As it's run here, 22 levels of single acceptors were 0.12 eV from measured ones on average, or 29% of their mean depth. It gave no value for 2 more, which may be the harder ones. The tests of the method as it's run here weren't blind: the calculation, and our rules for which values count, were refined after results on those cases had been seen, though nothing was fitted to them. It usually binds a localised hole less deeply than the study in r²SCAN does."}, "values": {"host_band_gap_eV": 3.06, "stable_charges": [1, 0, -1], "further_charges_may_be_stable": true, "transition_levels": [{"charges": "+1/0", "above_valence_band_eV": 0.32, "below_conduction_band_eV": 2.74}, {"charges": "0/-1", "above_valence_band_eV": 0.66, "below_conduction_band_eV": 2.4}], "capture_of_a_carrier": {"charge_before": 0, "captures": "electron", "zero_phonon_line_eV": 2.4, "relaxation_energy_eV": 1.14, "mean_phonon_energy_meV": 47, "huang_rhys_factor": 24.3, "classical_barrier_to_nonradiative_capture_eV": 0.34, "emission_peak_if_radiative_eV": 1.25, "emission_width_at_300_K_eV": 0.64}}}, "DD-RSH-CAM": {"method": {"name": "DD-RSH-CAM supercell at one k-point, with the atoms relaxed from where r²SCAN left them after a search in PBEsol, and from its own state with a further hole, and corrected for its size, with r²SCAN's changes of energy in a larger supercell of 175 atoms", "program": "Our DFT code, after the semilocal runs in VASP 6.6.1, with our own scripts for the search, the relaxations and the size correction", "known_error": "As it's run here, 20 levels of single acceptors were 0.53 eV from measured ones on average, or 122% of their mean depth, and mostly too deep. We count that as a miss. It gave no value for 4 more, which may be the harder ones. The tests of the method as it's run here weren't blind: the calculation, and our rules for which values count, were refined after results on those cases had been seen, though nothing was fitted to them. Localised holes have come out over 1 eV too deep, which for Li in MgO is over 150% of the measured depth."}, "values": {"host_band_gap_eV": 4.49, "stable_charges": [1, 0, -1], "further_charges_may_be_stable": true, "transition_levels": [{"charges": "+1/0", "above_valence_band_eV": 1.6, "below_conduction_band_eV": 2.89}, {"charges": "0/-1", "above_valence_band_eV": 1.98, "below_conduction_band_eV": 2.5}], "capture_of_a_carrier": {"charge_before": 0, "captures": "electron", "zero_phonon_line_eV": 2.5, "relaxation_energy_eV": 1.35, "mean_phonon_energy_meV": 46, "huang_rhys_factor": 29.4, "classical_barrier_to_nonradiative_capture_eV": 0.25, "emission_peak_if_radiative_eV": 1.15, "emission_width_at_300_K_eV": 0.69}}}}, "agreement": "The functionals r²SCAN, HSE06 and DD-RSH-CAM agree that this defect can turn negative (an acceptor level), but not on whether it can also turn positive (a donor level): in r²SCAN it is stable at a charge of 0 and −1; in HSE06 and DD-RSH-CAM at +1, 0 and −1. A level counts here however deep it is, and needn't dope the crystal. Further charges may be stable in each. Of the levels that can be compared, (+1/0) differs most: HSE06 and DD-RSH-CAM put it 10% and 36% of the way up their gaps, and differ by 26% of the gap. These results aren't independent: the hybrids start from r²SCAN's structures and spins, from each other's, or from their own with a further hole, and try no other charge, and r²SCAN takes HSE06's band edges. At a charge of +1 their spins differ, with a net moment of 0 μB in r²SCAN, 0 μB in HSE06 and 2 μB in DD-RSH-CAM.", "formation_energy_from_the_elements_in_mid_gap": {"about": "The guest comes from its element at 0 K, and any atom that it replaces returns to its own, so no compound limits their chemical potentials. The Fermi level is in the middle of HSE06's gap, and each method has its own lowest charge there. The elements have r²SCAN's structures and magnetic orders in each method, but for weak moments and moves worth under 0.05 eV, and any change that r²SCAN found in a larger supercell is added in each, unless the notes on HSE06 say otherwise. Unless it's noted otherwise, the r²SCAN and rev-vdW-DF2 values are VASP's, shifted by our DFT code's difference from it on single points in r²SCAN. The HSE06 value comes from the same code and supercells as its levels, with no dispersion forces. The rev-vdW-DF2 value comes from single points in VASP on r²SCAN's structures and spins, at each charge within 0.5 eV of the lowest in r²SCAN. HSE06's and rev-vdW-DF2's formation energies haven't been checked against measurements.", "r²SCAN": {"program": "VASP, shifted towards our DFT code", "charge": -1, "energy_eV": 1.59}, "HSE06": {"program": "our DFT code", "charge": -1, "energy_eV": 1.75, "by_charge_with_fermi_level_at_valence_band_top_eV": {"+1": 2.31, "0": 2.62, "−1": 3.28}}, "rev-vdW-DF2": {"program": "VASP, shifted towards our DFT code", "charge": -1, "energy_eV": 1.58}, "agreement": {"on_the_sign": "they agree", "spread_eV": 0.17, "spread_as_percent_of_the_mean_size": 10}}, "explaining_quantities": {"about": "These are for the first supercell, and the charges that came out stable, except those whose energy is only an estimate. Each functional relaxes from the last one's structure, and stops once it's predicted to gain under 8 meV more (16 in r²SCAN, after its first step), so distances may be a few hundredths of an Å off its own minimum, or still the last one's. One k-point can split bonds that should be equal, by as much as 6% for a soft centre in a narrow gap, and so a splitting of that size doesn't show a real distortion. A guest's move off its site may be false too. Orbitals are Kohn–Sham ones at the supercell's one k-point, which misses the band edges, and count from that functional's own valence-band top with no correction for the cell's charge, so they aren't transition levels. The nearest atoms needn't all be bonded.", "host_band_edges_on_r²SCAN's_structure_with_the_mean_potentials_aligned": {"r²SCAN": {"valence_band_top_eV": 0.0, "conduction_band_bottom_eV": 1.76}, "HSE06": {"valence_band_top_eV": -0.96, "conduction_band_bottom_eV": 2.07}}, "host_static_permittivity_in_r²SCAN_principal_values": [9.4, 9.4, 13.0], "r²SCAN": {"moments_and_shares": "within VASP's atomic spheres", "nearest_atoms_of_the_replaced_atom_Å": {"O": [1.97, 1.99, 1.99, 1.99]}, "by_charge": {"0": {"nearest_atoms_Å": {"O": [2.13, 2.17, 2.18, 2.23, 2.37]}, "guest_off_its_site_Å": 0.05, "largest_move_of_a_host_atom_Å": 0.25, "percent_of_the_trapped_carrier_on_the_guest": 1}, "-1": {"nearest_atoms_Å": {"O": [2.14, 2.17, 2.18, 2.18, 2.42]}, "guest_off_its_site_Å": 0.06, "largest_move_of_a_host_atom_Å": 0.21, "the_cell's_moment_μB": 0, "highest_filled_orbital": {"eV": 0.07, "percent_on_the_guest": 0}, "lowest_empty_orbital": {"eV": 2.85, "percent_on_the_guest": 0}}}}, "HSE06": {"moments_and_shares": "Hirshfeld's and Voronoi's, in our DFT code", "nearest_atoms_of_the_replaced_atom_Å": {"O": [1.98, 2.0, 2.0, 2.0]}, "by_charge": {"+1": {"nearest_atoms_Å": {"O": [2.07, 2.1, 2.1, 2.18, 2.32]}, "guest_off_its_site_Å": 0.52, "largest_move_of_a_host_atom_Å": 0.94, "the_cell's_moment_μB": 0, "highest_filled_orbital": {"eV": 0.3, "percent_on_the_guest": 0}, "lowest_empty_orbital": {"eV": 3.94, "percent_on_the_guest": 1}}, "0": {"nearest_atoms_Å": {"O": [2.14, 2.16, 2.16, 2.3, 2.42]}, "guest_off_its_site_Å": 0.07, "largest_move_of_a_host_atom_Å": 0.26, "the_cell's_moment_μB": 1, "moment_on_the_guest_μB": 0.02, "highest_filled_orbital": {"eV": -0.06, "percent_on_the_guest": 1}, "lowest_empty_orbital": {"eV": 1.47, "percent_on_the_guest": 3}}, "-1": {"nearest_atoms_Å": {"O": [2.15, 2.18, 2.18, 2.18, 2.43]}, "guest_off_its_site_Å": 0.05, "largest_move_of_a_host_atom_Å": 0.21, "the_cell's_moment_μB": 0, "highest_filled_orbital": {"eV": 0.07, "percent_on_the_guest": 1}, "lowest_empty_orbital": {"eV": 4.16, "percent_on_the_guest": 1}}}}, "DD-RSH-CAM": {"moments_and_shares": "Hirshfeld's and Voronoi's, in our DFT code", "nearest_atoms_of_the_replaced_atom_Å": {"O": [1.99, 2.0, 2.0, 2.0]}, "by_charge": {"+1": {"nearest_atoms_Å": {"O": [2.13, 2.16, 2.24, 2.25, 2.36]}, "guest_off_its_site_Å": 0.06, "largest_move_of_a_host_atom_Å": 0.28, "the_cell's_moment_μB": 2, "moment_on_the_guest_μB": 0.04, "highest_filled_orbital": {"eV": -0.06, "percent_on_the_guest": 0}, "lowest_empty_orbital": {"eV": 3.83, "percent_on_the_guest": 5}}, "0": {"nearest_atoms_Å": {"O": [2.15, 2.15, 2.15, 2.32, 2.43]}, "guest_off_its_site_Å": 0.08, "largest_move_of_a_host_atom_Å": 0.26, "the_cell's_moment_μB": 1, "moment_on_the_guest_μB": 0.02, "highest_filled_orbital": {"eV": 0.01, "percent_on_the_guest": 1}, "lowest_empty_orbital": {"eV": 3.9, "percent_on_the_guest": 4}}, "-1": {"nearest_atoms_Å": {"O": [2.17, 2.18, 2.19, 2.19, 2.44]}, "guest_off_its_site_Å": 0.04, "largest_move_of_a_host_atom_Å": 0.21, "the_cell's_moment_μB": 0, "highest_filled_orbital": {"eV": 0.12, "percent_on_the_guest": 1}, "lowest_empty_orbital": {"eV": 5.64, "percent_on_the_guest": 1}}}}}, "structure": {"host": {"relaxed_in": "r²SCAN", "relaxed_by": "our DFT code", "cell": {"a": 3.311, "c": 25.765}, "sites": [["Zn", "3a", 0, 0, 0], ["In", "3a", 0, 0, 0.2157], ["Ga", "3a", 0, 0, 0.4317], ["O", "3a", 0, 0, 0.0977], ["O", "3a", 0, 0, 0.3553], ["O", "3a", 0, 0, 0.5074], ["O", "3a", 0, 0, 0.9235]], "starting_structure": "a calculated one from the Materials Project"}, "defect_in_r²SCAN": {"supercell_vectors_Å": [[-4.966, -8.601, 0.0], [4.966, -8.601, 0.0], [-1.655, -4.779, 8.588]], "the_16_nearest_atoms_from_the_guest_by_charge_Å": {"0": [["O", -0.04, -0.03, -2.13], ["O", 0.0, 2.09, 0.58], ["O", 1.82, -1.06, 0.55], ["O", -1.89, -1.07, 0.54], ["O", -0.04, -0.05, 2.36], ["Ga", -0.01, 1.91, 2.46], ["Ga", 1.67, -0.99, 2.46], ["Ga", -1.67, -0.98, 2.56], ["Zn", 1.66, 2.85, -0.06], ["Zn", -1.66, 2.87, -0.05], ["Zn", 3.32, -0.01, -0.07], ["Zn", 1.66, -2.89, -0.05], ["Zn", -3.36, 0.03, -0.09], ["Zn", -1.67, -2.92, -0.07], ["In", 1.64, -0.97, -3.05], ["In", -0.01, 1.88, -3.07]], "-1": [["O", -0.01, 0.01, -2.14], ["O", 1.82, -1.05, 0.55], ["O", 0.01, 2.1, 0.57], ["O", -1.82, -1.06, 0.57], ["O", 0.01, -0.01, 2.42], ["Ga", -1.65, -0.97, 2.46], ["Ga", 0.01, 1.92, 2.46], ["Ga", 1.68, -0.97, 2.45], ["Zn", -1.64, 2.87, -0.07], ["Zn", -3.31, -0.01, -0.07], ["Zn", -1.65, -2.87, -0.08], ["Zn", 1.66, 2.87, -0.08], ["Zn", 1.67, -2.88, -0.07], ["Zn", 3.33, -0.01, -0.07], ["In", 1.65, -0.95, -3.05], ["In", -1.63, -0.95, -3.12]]}}}, "notes": {"on all the methods": ["Charges from +1 to −1 were calculated, in a supercell of 63 atoms whose images lie 9.9 Å apart. There, at one mean-value k-point, away from Γ, VASP relaxed 33 defect structures with PBEsol, and then, with r²SCAN, the best at each charge that the defect held. A relaxation stops, often at its first step in the second functional, once it is predicted to gain under 4 meV more in the first or 8 meV in the second (16 after its first step), and that gain is counted. One that runs out of steps may have up to 50 meV left. The size correction (after Kumagai and Oba) uses a static permittivity of 9.4 to 13.0 by axis. Of the structures in PBEsol, 16 began from random distortions, at charges of +1 and −1. Where PBEsol left other forms near the best there, the lowest few were relaxed in r²SCAN too. Last, three in PBEsol began from the best structure of a nearby charge. That stage found no clearly lower state that is counted.", "Only the nearest neighbours are listed, so longer bonds may be left out.", "Every value leaves out spin–orbit coupling, which in r²SCAN narrows the host's gap by 0.02 eV (1%).", "The host was relaxed with its symmetry kept. On a coarser k-mesh that both codes took, VASP's gap with the supercell's PAW files differs from our DFT code's in HSE06 by −0.051 eV (−1.7%), and in DD-RSH-CAM by −0.065 eV (−1.5%). The conduction-band bottom is set by our DFT code's gap, so depths below it from VASP's cells would change by as much against VASP's own.", "DD-RSH-CAM's share of exact exchange comes from the electronic permittivity in r²SCAN, and wasn't made self-consistent. Fitted to the screening in the random-phase approximation on r²SCAN's bands, its inverse range is 1.45 Å⁻¹.", "The search can still miss a lower structure. In 91 settled defects of a random sample, twelve further random starting structures at each charge that they held lowered the least energy at some Fermi level by over 0.1 eV in 11, in r²SCAN's first supercell. The median of those falls was 0.4 eV (17% of the gap), and the largest 1.9 eV. Counting unstable charges too, 27 of 424 states fell by over 0.1 eV. This record's values include no such further random structures.", "To scale any error here, 0.1 eV is 3.3% of this crystal's gap in HSE06. The tests and other runs of ours that the methods' notes cite mostly used earlier builds of the programs."], "on r²SCAN": ["Aligned by the mean electrostatic potential, HSE06's valence-band top lies 0.96 eV below r²SCAN's, and its conduction-band bottom 0.32 eV above r²SCAN's, whose gap is 1.76 eV with the supercell's settings. Unless it is said below, a deep level stays put while those edges move, so its depth changes by that edge's shift.", "With r²SCAN, VASP also relaxed the states that are stable or nearly so in a larger supercell, of 175 atoms whose images lie 12.8 Å apart, and corrected them likewise. That changed their energies by −0.07 eV at +1, +0.04 eV at 0 with the hole trapped, −0.03 eV at 0 with the hole trapped in another way and −0.04 eV at −1. The results include those changes, while the structures are the first cell's. Any other charge takes the change of the nearest one that was repeated without a trapped carrier. Counting from the valence-band top, the first cell alone gave (0/−1) at 0.96 eV.", "At the level (0/−1) the hole is localised on a single O (one with 1 Ga, 1 Na and 2 Zn neighbours). Its energy is taken from the orbital that it empties, in the distorted cell with that orbital filled, since r²SCAN would spread it out, and moves with the valence-band top from r²SCAN to HSE06. It isn't known whether the defect can turn positive, since no starting structure put a second hole into the first one's distortion.", "At a charge of −1, it has 5 O at 2.14 to 2.42 Å, where Zn had 5 O at 1.97 to 2.52 Å. At a charge of 0 the defect has the localised hole. 51% of its orbital is on one O, with 11% on one Zn and 10% on another O nearby. The first O's bond to Ga, of 1.90 Å, lengthens by 0.13 Å, its 2 bonds to Zn, of 1.93 Å, lengthen by 0.02 Å, and its bond to Na, of 2.18 Å, lengthens by 0.06 Å.", "At a charge of +1 it or the atoms near it can rearrange, but the best such structure that was found misses being stable by 0.21 eV where it comes nearest: it has 5 O at 2.10 to 2.31 Å, where Zn had 4 O at 1.99 Å, and lies 0.6 Å off the site, and 2 O atoms have moved 0.8 to 0.9 Å off their sites, and two O have formed a bond of 1.57 Å.", "These energies put the crystal 22 meV per atom above its competing phases of other formulas, which is within the functional's error, so it is taken as level with them, which narrows the chemical potentials' range or fixes them.", "At a charge of 0 the defect can capture an electron from the conduction-band bottom, which frees 2.15 eV. The atoms then move, by 1.5 amu^½ Å in mass-weighted distance, and give 0.73 eV to phonons, so the emission peaks at 1.41 eV. That relaxation includes its change of +0.11 eV from the first supercell to the larger one in r²SCAN. Of the first supercell's 0.62 eV, 0.30 eV is the correction for the cell's size, mostly for the ions' polarisation beyond it. The motion and its forces are only those within the cell. By the forces that set off that motion, the phonons' mean energy is 55 meV, and so the Huang–Rhys factor is 13. That makes the band 0.47 eV wide at half its height in the cold, and 0.53 eV at 300 K. The two states' parabolas cross 0.68 eV up, which is the classical barrier to capture without light. Any error in HSE06's gap passes into these energies. Stiff modes rule the phonons' mean energy, so the Huang–Rhys factor is a lower bound. In our tests of an earlier version of this method in GaN, emission peaks were 0.15 to 0.9 eV too low, or 4 to 26% of its gap.", "By this method a hole also traps itself in the perfect crystal, by perhaps 0.25 eV, so no more than the rest of its depth binds it to the defect.", "O₂ is taken as no richer than at 1000 K and 1 bar, and all else is at 0 K.", "HSE06 often makes so wide a gap too narrow, by a few tenths of an eV or, in the widest, by over 2 eV, so levels may lie further from one edge or both than is given, and one just inside the true gap may be missed. The edges' error also passes into the formation energies of charged states, and of those with a shallow or localised carrier.", "The chemical potentials rest on energies at 0 K in r²SCAN, by our DFT code, of the elements, the host and any competing phases, each relaxed within its symmetry and searched for lower magnetic states in small cells. Those phases were picked from lists of known and predicted crystals by earlier calculations and learned potentials' estimates, so one may have been missed. Unmeasured cells that seem to be only the host with a little of the guest weren't counted."], "on HSE06": ["Our DFT code then relaxed the perfect cell and four of the defect's structures in HSE06, on the same lattice. The perfect cell's atoms moved by up to 0.01 Å, which gained 0.01 eV, and the defect's structures were given the same moves beforehand. The valence-band top and the gap of 3.06 eV are HSE06's by our DFT code for the crystal's own cell, whose atoms were relaxed likewise, but on a k-mesh and with its symmetry kept. That widened the gap by 0.03 eV.", "At each structure's end our DFT code searched for a lower electronic state, with the net spin free. The atoms were held in that search, so it can miss a state that is lower only once they have moved. For the states that count it found none more than 0.03 eV lower.", "With r²SCAN, VASP also relaxed the states that are stable or nearly so in a larger supercell, of 175 atoms whose images lie 12.8 Å apart, and corrected them likewise. That changed their energies by −0.07 eV at +1, −0.03 eV at 0 and −0.04 eV at −1. HSE06 wasn't run in that cell, and its energies at those charges are given the same changes. Any other charge takes the change of the nearest one that was repeated without a trapped carrier. Where its own hole is spread and not trapped, that state takes the change of the one without it.", "As the Fermi level rises through the gap, the defect's charge goes from +1 to 0, then −1. (+1/0) lies 0.32 eV above the valence-band top and 2.74 eV below the conduction-band bottom. (0/−1) lies 0.66 eV above the valence-band top and 2.40 eV below the conduction-band bottom.", "Counting from the valence-band top, the study from r²SCAN's energies, in HSE06's gap of 3.03 eV on r²SCAN's structure, has (0/−1) at 0.88 eV. That study's energy at a charge of 0 isn't plain r²SCAN's, whose self-interaction tends to spread a carrier. The trapped hole's energy is taken from its orbital, as calculated in the same structure without that carrier.", "At a charge of −1, it has 5 O at 2.15 to 2.43 Å, where Zn had 5 O at 1.98 to 2.53 Å. At a charge of 0, with one unpaired electron and 78% of the atoms' spin on one O, it has 5 O at 2.14 to 2.42 Å, where Zn had 5 O at 1.98 to 2.53 Å. At a charge of +1, it has 5 O at 2.07 to 2.32 Å, where Zn had 4 O at 1.99 Å, and lies 0.5 Å off the site, and 2 O atoms have moved 0.9 Å off their sites, and two O have formed a bond of 1.47 Å.", "The defect's own relaxation in HSE06 gained 0.15 eV at +1, 0.21 eV at 0 and 0.01 eV at −1. With self-interaction taken out, the study in r²SCAN traps a hole 0.88 eV from the valence-band top, at a charge of 0. Methods can differ by half an eV or more on such a carrier, even on one structure.", "At a charge of 0 the defect can capture an electron from the conduction-band bottom, which frees 2.40 eV. The atoms then move, by 2.7 amu^½ Å in mass-weighted distance, and give 1.14 eV to phonons, so the emission peaks at 1.25 eV. Of that relaxation, 0.29 eV is the correction for the cell's size, mostly for the ions' polarisation beyond it. The motion and its forces are only those within the cell. By the forces that set off that motion, the phonons' mean energy is 47 meV, and so the Huang–Rhys factor is 24. That makes the band 0.55 eV wide at half its height in the cold, and 0.64 eV at 300 K. The two states' parabolas cross 0.34 eV up, which is the classical barrier to capture without light. Any error in HSE06's gap passes into these energies. Stiff modes rule the phonons' mean energy, so the Huang–Rhys factor is a lower bound. This hybrid's light, as it's calculated here, wasn't checked against measurement.", "No starting structure put a second hole into the first one's distortion, so a state with two may lie lower than any here, which would deepen its level or add one.", "In the study in r²SCAN, the last hole at a charge of +1 is bound hardly more deeply, if at all, than one that traps itself in the perfect crystal, which gains perhaps 0.25 eV with its self-interaction avoided. So it may belong or pass to the host, and that charge may not be stable. HSE06 often makes so wide a gap too narrow, by a few tenths of an eV or, in the widest, by over 2 eV, so levels may lie further from one edge or both than is given, and one just inside the true gap may be missed.", "The search can miss holes that are trapped on separate anions, and the hybrid was given a further start for them only where its notes say so, on one choice of atoms. So a state with several holes may lie lower than any here, by some tenths of an eV or more, which would move or add levels on the valence band's side.", "This Na has no valence electron left to give once the defect's charge is −1, so at +1 the further holes are on the host's atoms."], "on DD-RSH-CAM": ["Our DFT code then relaxed the perfect cell and five of the defect's structures in DD-RSH-CAM, on the same lattice. The perfect cell's atoms moved by up to 0.02 Å, which gained 0.05 eV, and the defect's structures were given the same moves beforehand. The valence-band top and the gap of 4.49 eV are DD-RSH-CAM's by our DFT code for the crystal's own cell, whose atoms were relaxed likewise, but on a k-mesh and with its symmetry kept. That widened the gap by 0.06 eV. DD-RSH-CAM's share of exact exchange falls from 100% at short range to 24% at long range, which is the inverse of the crystal's electronic permittivity, and is half way between at 0.3 Å.", "At each structure's end our DFT code searched for a lower electronic state, with the net spin free. The atoms were held in that search, so it can miss a state that is lower only once they have moved. For the states that count it found none more than 0.03 eV lower.", "At a charge of +1 the defect was also relaxed from this hybrid's state at a charge of 0, with a further hole put on another O nearby, which gave the state that counts, whose gain on relaxing is from there. It takes the larger supercell's change at 0, whatever is said of its own charge.", "With r²SCAN, VASP also relaxed the states that are stable or nearly so in a larger supercell, of 175 atoms whose images lie 12.8 Å apart, and corrected them likewise. That changed their energies by −0.07 eV at +1, −0.03 eV at 0 and −0.04 eV at −1. DD-RSH-CAM wasn't run in that cell, and its energies at those charges are given the same changes. Any other charge takes the change of the nearest one that was repeated without a trapped carrier. Where its own hole is spread and not trapped, that state takes the change of the one without it.", "As the Fermi level rises through the gap, the defect's charge goes from +1 to 0, then −1. (+1/0) lies 1.60 eV above the valence-band top and 2.89 eV below the conduction-band bottom. (0/−1) lies 1.98 eV above the valence-band top and 2.50 eV below the conduction-band bottom.", "Counting from the valence-band top, the study from r²SCAN's energies, in HSE06's gap of 3.0 eV, has (0/−1) at 0.88 eV. That puts (0/−1) 2.15 eV below HSE06's conduction-band bottom. That study's energy at a charge of 0 isn't plain r²SCAN's, whose self-interaction tends to spread a carrier. The trapped hole's energy is taken from its orbital, as calculated in the same structure without that carrier.", "At a charge of −1, it has 5 O at 2.17 to 2.44 Å, where Zn had 5 O at 1.99 to 2.52 Å. At a charge of 0, with one unpaired electron and 87% of the atoms' spin on one O, it has 5 O at 2.15 to 2.43 Å, where Zn had 5 O at 1.99 to 2.52 Å. At a charge of +1, with two unpaired electrons and 87% of the atoms' spin on two O, it has 5 O at 2.13 to 2.36 Å, where Zn had 5 O at 1.99 to 2.52 Å.", "The defect's own relaxation in DD-RSH-CAM gained 0.33 eV at +1, 0.68 eV at 0 and 0.01 eV at −1. With self-interaction taken out, the study in r²SCAN traps a hole 0.88 eV from the valence-band top, at a charge of 0. Methods can differ by half an eV or more on such a carrier, even on one structure.", "At a charge of 0 the defect can capture an electron from the conduction-band bottom, which frees 2.50 eV. The atoms then move, by 2.9 amu^½ Å in mass-weighted distance, and give 1.35 eV to phonons, so the emission peaks at 1.15 eV. Of that relaxation, 0.30 eV is the correction for the cell's size, mostly for the ions' polarisation beyond it. The motion and its forces are only those within the cell. By the forces that set off that motion, the phonons' mean energy is 46 meV, and so the Huang–Rhys factor is 29. That makes the band 0.58 eV wide at half its height in the cold, and 0.69 eV at 300 K. The two states' parabolas cross 0.25 eV up, which is the classical barrier to capture without light. Any error in DD-RSH-CAM's gap passes into these energies. Stiff modes rule the phonons' mean energy, so the Huang–Rhys factor is a lower bound. This hybrid's light, as it's calculated here, wasn't checked against measurement.", "In the study in r²SCAN, the last hole at a charge of +1 is bound hardly more deeply, if at all, than one that traps itself in the perfect crystal, which gains perhaps 0.25 eV with its self-interaction avoided. So it may belong or pass to the host, and that charge may not be stable. In our tests on oxides of Zn, Cd or main-group metals, DD-RSH-CAM's gap was usually wider than the measured one, in nine of them by 0.7 eV on average. So this gap may be too wide, and levels may lie nearer one edge or both than is given.", "The search can miss holes that are trapped on separate anions, and the hybrid was given a further start for them only where its notes say so, on one choice of atoms. So a state with several holes may lie lower than any here, by some tenths of an eV or more, which would move or add levels on the valence band's side.", "A further hole began with its spin parallel to the others. "]}, "run_times": ["HSE06 single point, with a search for lower states, in our DFT code (63 atoms): 162 s on 8 vCPUs (AMD EPYC).", "HSE06 relaxation, with a search for lower states, in our DFT code (63 atoms): 95 s on 8 vCPUs (AMD EPYC).", "HSE06 band edges of the host in our DFT code (7 atoms): 11 s on 16 vCPUs (AMD EPYC).", "HSE06 relaxation of the host's own cell in our DFT code (7 atoms): 36 s on 8 vCPUs (AMD EPYC).", "HSE06 band edges of the host in our DFT code (7 atoms): 19 s on 8 vCPUs (AMD EPYC).", "HSE06 relaxation, with a search for lower states, in our DFT code, 4 runs (63 atoms): 16 to 29 s each on one H200.", "DD-RSH-CAM single point, with a search for lower states, in our DFT code (63 atoms): 220 s on 8 vCPUs (AMD EPYC).", "DD-RSH-CAM relaxation, with a search for lower states, in our DFT code, 2 runs (63 atoms): 203 to 2,235 s each on 8 vCPUs (AMD EPYC).", "DD-RSH-CAM band edges of the host in our DFT code (7 atoms): 19 s on 16 vCPUs (AMD EPYC).", "DD-RSH-CAM relaxation of the host's own cell in our DFT code (7 atoms): 60 s on 8 vCPUs (AMD EPYC).", "DD-RSH-CAM band edges of the host in our DFT code (7 atoms): 63 s on 8 vCPUs (Intel Xeon).", "DD-RSH-CAM relaxation, with a search for lower states, in our DFT code, 2 runs (63 atoms): 27 to 50 s each on one H100.", "DD-RSH-CAM relaxation, with a search for lower states, in our DFT code, 2 runs (63 atoms): 23 to 52 s each on one H200.", "HSE06 single point, with a search for lower states, in our DFT code (63 atoms): 10 s on one H200.", "DD-RSH-CAM single point, with a search for lower states, in our DFT code (63 atoms): 13 s on one H200.", "HSE06 single point of a reference in our DFT code, 2 runs (1 to 2 atoms): 18 to 28 s each on 8 vCPUs (AMD EPYC).", "r²SCAN single point, with a search for lower states, in our DFT code, 3 runs (63 atoms): 31 to 45 s each on 8 vCPUs (AMD EPYC).", "r²SCAN single point of a reference in our DFT code, 2 runs (1 to 2 atoms): 4 to 6 s each on 8 vCPUs (AMD EPYC)."]}